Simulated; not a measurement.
{"material": "amorphous Si₄₁Ca₃₀Al₂₉ oxynitride with 29% N", "family": "silicate glasses and oxynitrides", "design": {"base": "Si", "second": "Ca", "second_percent": 30, "third": "Al", "third_percent": 29, "fourth": null, "fourth_percent": 0, "nitrogen": 29}, "nominal_atomic_percent": {"Al": 12.3, "Ca": 12.72, "N": 16.7, "O": 40.89, "Si": 17.39}, "method": "One cell of this glass, which learned potentials quenched from the melt and DFT then relaxed. One cell's values scatter about the glass's. Springs kept the hot anions from pairing. So fast a quench leaves more disorder than a real glass has, and the composition may really crystallise or unmix. VASP then calculated the cells in r²SCAN+rVV10 at one k-point, without spin. A cell counts as relaxed if no force is over 0.15 eV/Å. A learned potential proposes how the ions follow a strain or a field, and directions in which it slides are pinned. That can leave one cell's modulus a fifth too high. The moduli are Voigt's averages, an upper bound. Neighbours are counted within 1.32 times the cation's usual distance to its three nearest anions, and their means are over the cations. The mean bond length averages each kind of bond's median. The formation energy is from the elements' crystals and molecules, whose runs had their own cutoff and k-meshes, with no correction. The electrons' responses are plain r²SCAN's. The spectrum is of independent electrons on a finer mesh, with the empty bands raised by HSE06's shift. Tauc's line is fitted where α is 30,000 to 200,000 per cm, and no gap is given where it ends well below the cells' lowest transitions. The index is at 633 nm, from ε∞ in a finite field, with that spectrum's dispersion.", "check_against_measurements": {"summary": "Against measurements on dense films and bulk glasses of oxides and oxynitrides, this method's mean error, and its root-mean-square error in a change, were: density 1% low and 5% (45 cases); Young's modulus 18% low and 21% (29 cases); index 1% high and 3% (34 cases); dielectric constant κ 3% low and 37% (76 cases); Tauc gap 13% low and 23% (31 cases, and 1 with no value). Over amorphous materials of all sorts, they were 1% high and 2% for 50 bond lengths, and 1% high and 13% for 53 coordination numbers. No formation energy or thermal conductivity was compared.", "properties": {"density": {"bar": "met", "least_change_taken_as_resolved": "12%"}, "Young's modulus": {"bar": "missed, with an error in a change of 21% (23% among films), against a bar of 11% and 64% for predicting no change", "least_change_taken_as_resolved": "26%"}, "refractive index": {"bar": "missed, with an error in a change of 4.1% among films, against a bar of 3.5% and 19% for predicting no change", "least_change_taken_as_resolved": "7%"}, "dielectric constant κ": {"bar": "missed, with an error in a change of 37% (45% among films), against a bar of 15% and 90% for predicting no change", "least_change_taken_as_resolved": "57%"}, "Tauc gap": {"bar": "missed, with an error in a change of 23%, against a bar of 9% and 39% for predicting no change", "least_change_taken_as_resolved": "26%"}, "mean bond length": {"bar": "missed, with an error in a change of 2.7% among films, against a bar of 2% and 22% for predicting no change", "least_change_taken_as_resolved": "4%"}, "mean coordination number": {"bar": "missed, with an error in a change of 13% (15% among films), against a bar of 10% and 69% for predicting no change", "least_change_taken_as_resolved": "17%"}}}, "atoms_in_the_cell": {"Al": 12, "Ca": 12, "N": 16, "O": 40, "Si": 17}, "density_g_per_cm3": 2.962, "youngs_modulus_gpa": 119.814, "mean_coordination": 4.78, "mean_bond_length_angstrom": 2.028, "formation_energy_ev_per_atom": -2.653, "static_dielectric_constant": 9.145, "refractive_index": 1.766, "tauc_gap_ev": 5.209, "bulk_modulus_gpa": 92.071, "shear_modulus_gpa": 46.689, "electronic_dielectric_constant": 3.052, "hse06_gap_between_levels_at_gamma_ev": 4.639, "failures": [], "structure_from_the_learned_potential": {"cubic_cell_side_angstrom": 10.645, "positions_angstrom": {"Al": [[5.517, 9.934, 3.233], [3.304, 7.714, 10.291], [5.495, 5.214, 8.497], [2.267, 5.438, 8.798], [7.767, 7.212, 7.112], [2.602, 4.485, 3.822], [3.357, 7.176, 4.601], [5.658, 3.902, 3.469], [9.316, 1.372, 7.494], [6.034, 3.039, 0.561], [2.568, 9.784, 2.02], [1.082, 5.416, 1.016]], "Ca": [[8.344, 4.723, 2.064], [0.37, 4.56, 6.267], [5.193, 8.814, 6.858], [4.115, 0.353, 10.174], [0.177, 7.024, 4.052], [4.655, 2.631, 8.099], [4.161, 5.143, 1.103], [8.79, 2.028, 10.328], [0.847, 10.205, 9.889], [7.708, 9.173, 1.353], [8.73, 9.841, 4.656], [0.569, 2.457, 2.575]], "N": [[10.313, 4.124, 0.716], [8.755, 2.801, 6.511], [4.682, 10.358, 4.808], [1.896, 0.233, 5.365], [7.238, 3.875, 4.446], [8.697, 3.95, 9.01], [2.397, 6.142, 10.507], [8.44, 5.546, 6.55], [2.995, 8.394, 6.002], [4.933, 2.162, 3.498], [8.973, 1.73, 3.816], [0.934, 4.096, 8.793], [6.233, 6.935, 8.279], [7.289, 8.316, 5.728], [2.948, 8.7, 3.449], [3.939, 2.108, 6.056]], "O": [[4.584, 10.567, 1.863], [1.822, 3.02, 4.527], [2.853, 9.302, 0.294], [0.07, 8.79, 5.254], [9.331, 8.493, 2.696], [6.67, 1.421, 5.458], [5.362, 0.199, 8.099], [7.537, 2.488, 1.511], [0.461, 6.925, 1.787], [10.134, 6.182, 9.706], [3.356, 8.279, 8.61], [7.07, 0.105, 2.862], [1.135, 9.351, 7.656], [9.971, 0.231, 6.406], [3.796, 4.892, 8.132], [6.402, 4.035, 7.497], [5.028, 7.386, 0.079], [1.563, 6.607, 7.603], [0.823, 9.68, 1.66], [9.738, 5.024, 4.236], [1.348, 2.417, 6.893], [2.483, 1.61, 9.204], [2.069, 5.917, 4.703], [1.953, 4.43, 2.205], [7.733, 7.215, 10.575], [4.242, 4.923, 3.556], [6.116, 4.391, 1.826], [6.559, 9.382, 9.843], [9.108, 0.512, 1.305], [6.249, 8.36, 3.058], [5.542, 4.214, 9.977], [6.337, 1.433, 10.098], [2.481, 1.023, 2.263], [5.07, 7.03, 4.977], [8.143, 0.525, 8.511], [8.849, 8.012, 8.273], [9.895, 8.581, 0.021], [7.543, 6.334, 3.903], [4.362, 2.386, 0.91], [10.556, 1.511, 8.842]], "Si": [[6.316, 7.675, 9.772], [1.267, 2.443, 8.542], [10.112, 4.512, 9.71], [9.161, 7.437, 9.708], [7.946, 2.418, 5.015], [8.167, 1.254, 2.418], [2.343, 1.901, 5.673], [5.056, 1.385, 5.046], [0.628, 9.968, 6.16], [6.66, 0.227, 9.032], [10.498, 8.418, 1.599], [8.234, 5.187, 4.882], [4.064, 1.502, 2.235], [2.228, 8.072, 7.449], [3.081, 9.686, 4.864], [8.041, 4.087, 7.468], [6.523, 7.521, 4.455]]}}, "structure_relaxed_by_dft": {"cubic_cell_side_angstrom": 10.637, "positions_angstrom": {"Al": [[5.507, 9.92, 3.219], [3.305, 7.709, 10.286], [5.489, 5.212, 8.484], [2.265, 5.438, 8.794], [7.766, 7.211, 7.102], [2.598, 4.479, 3.83], [3.354, 7.16, 4.587], [5.656, 3.899, 3.473], [9.315, 1.372, 7.493], [6.028, 3.039, 0.559], [2.572, 9.78, 2.012], [1.081, 5.416, 1.024]], "Ca": [[8.33, 4.739, 2.043], [0.393, 4.589, 6.276], [5.182, 8.803, 6.841], [4.106, 0.357, 10.16], [0.167, 7.019, 4.05], [4.658, 2.628, 8.095], [4.156, 5.144, 1.116], [8.785, 2.026, 10.321], [0.839, 10.205, 9.88], [7.697, 9.164, 1.354], [8.723, 9.839, 4.654], [0.552, 2.478, 2.59]], "N": [[10.308, 4.118, 0.719], [8.751, 2.799, 6.506], [4.68, 10.34, 4.801], [1.891, 0.223, 5.36], [7.242, 3.865, 4.434], [8.687, 3.946, 9.006], [2.391, 6.14, 10.504], [8.44, 5.545, 6.54], [2.988, 8.376, 5.988], [4.935, 2.157, 3.5], [8.965, 1.71, 3.814], [0.93, 4.097, 8.789], [6.237, 6.929, 8.266], [7.284, 8.311, 5.719], [2.947, 8.68, 3.433], [3.936, 2.086, 6.061]], "O": [[4.557, 10.561, 1.859], [1.826, 3.015, 4.528], [2.843, 9.3, 0.281], [0.056, 8.772, 5.263], [9.322, 8.493, 2.703], [6.671, 1.408, 5.454], [5.358, 0.186, 8.095], [7.538, 2.493, 1.506], [0.453, 6.924, 1.786], [10.122, 6.178, 9.699], [3.368, 8.239, 8.597], [7.05, 0.111, 2.844], [1.145, 9.343, 7.657], [9.96, 0.233, 6.402], [3.788, 4.885, 8.119], [6.396, 4.033, 7.486], [5.029, 7.383, 0.084], [1.55, 6.591, 7.588], [0.825, 9.684, 1.656], [9.745, 5.001, 4.231], [1.352, 2.415, 6.891], [2.486, 1.618, 9.204], [2.057, 5.909, 4.711], [1.956, 4.436, 2.213], [7.729, 7.204, 10.568], [4.239, 4.918, 3.568], [6.109, 4.387, 1.829], [6.566, 9.374, 9.846], [9.089, 0.497, 1.293], [6.257, 8.354, 3.044], [5.542, 4.221, 9.969], [6.327, 1.442, 10.091], [2.465, 1.035, 2.263], [5.07, 7.026, 4.963], [8.139, 0.534, 8.511], [8.844, 8.016, 8.26], [9.882, 8.583, 0.024], [7.552, 6.33, 3.894], [4.356, 2.393, 0.908], [10.55, 1.511, 8.842]], "Si": [[6.312, 7.668, 9.762], [1.266, 2.449, 8.54], [10.102, 4.509, 9.706], [9.155, 7.438, 9.697], [7.948, 2.41, 5.011], [8.159, 1.251, 2.411], [2.34, 1.889, 5.671], [5.055, 1.374, 5.046], [0.626, 9.957, 6.16], [6.657, 0.227, 9.031], [10.489, 8.422, 1.6], [8.237, 5.176, 4.875], [4.05, 1.513, 2.238], [2.23, 8.055, 7.437], [3.076, 9.667, 4.849], [8.037, 4.086, 7.46], [6.527, 7.514, 4.443]]}}, "run_times": ["melt and quench on the learned potential PET-MAD-S 1.6 (with VASP's single points, to correct its pressure), 6 runs (97 to 101 atoms): 6,292 to 8,273 s each on 4 vCPUs (AMD EPYC).", "r²SCAN+rVV10 relaxation in VASP, 6 runs (97 to 101 atoms): 165 to 512 s each on 16 vCPUs (AMD EPYC, Intel Xeon).", "r²SCAN response to a field in VASP, 4 runs (97 to 101 atoms): 921 to 1,752 s each on 16 vCPUs (AMD EPYC, Intel Xeon).", "r²SCAN+rVV10 force constants in VASP, 4 runs (97 to 101 atoms): 494 to 1,217 s each on 16 vCPUs (AMD EPYC, Intel Xeon).", "r²SCAN+rVV10 elastic constants in VASP, 6 runs (97 to 101 atoms): 445 to 934 s each on 16 vCPUs (AMD EPYC, Intel Xeon).", "HSE06 levels in VASP, 4 runs (97 to 101 atoms): 94 to 353 s each on 16 vCPUs (AMD EPYC, Intel Xeon).", "r²SCAN optical spectrum in VASP, 4 runs (97 to 101 atoms): 410 to 772 s each on 16 vCPUs (AMD EPYC)."]}